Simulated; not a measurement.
{"formula": "Sr2RuAuN", "space_group": "P4/mmm", "property": "Mössbauer parameters", "of": {"nucleus": "197Au"}, "method": {"name": "r²SCAN", "program": "dft", "known_error": "Those of linear gold(I) were 11 to 38% too small, and those of square-planar gold(III) up to 1.9 mm/s off, most of all where the measured one is near zero."}, "notes": ["Spin–orbit coupling is left out, which can move the gradients at and beside Au. In our tests it moved some heavy elements' by next to nothing, and Bi's in Bi₂Se₃ by over half.", "The line was fitted to shifts from −1.47 to +2.45 mm/s, so one outside that range may be further off."], "values": {"sites": {"Au": {"isomer_shift_mm_per_s": null, "quadrupole_splitting_mm_per_s": 0.62, "Vzz_1e21_V_per_m2": 5.89, "asymmetry": 0, "Vzz_axis": "along c"}}}, "structure": {"cell": {"a": 5.397, "c": 3.776}, "sites": [["Sr", "2e", 0, 0.5, 0.5], ["Ru", "1a", 0, 0, 0], ["Au", "1c", 0.5, 0.5, 0], ["N", "1b", 0, 0, 0.5]], "relaxed_in": "r²SCAN", "starting_structure": "a calculated one from the Alexandria database"}, "ground_state": {"method": "r²SCAN", "program": "dft", "energy_above_hull_meV_per_atom": 42, "magnetic_order": "none"}, "notes_on_the_results": {"notes": ["The parameters are for atoms at rest. Velocities are for the γ ray of 77.3 keV. The splitting has the sign of eQVzz, for the ground level's tabulated quadrupole moment Q of +547 mb (Stone, IAEA, INDC(NDS)-0833, 2021).", "At Au the isomer shift comes out as +7.15 mm/s.", "At Au, a coarser mesh of k-points changes the quadrupole splitting by 0.11 mm/s.", "By Löwdin's projections in the DFT code, Au's d orbitals hold 9.73 electrons, and dxy + dx²−y² − (dxz + dyz)/2 − dz² is +0.01, with z along the axis of Vzz. These counts move charge from anions to cations, so they compare only between sites with like neighbours, and to about 0.03 electron. A positive imbalance makes Vzz more positive, but uneven p orbitals, which aren't counted, often outweigh it.", "The isomer shift is against a source in Pt, from the density at the nucleus by a straight line that is fitted to the measured shifts of 12 sites. It misses those by nearly a fifth of their range, so the shift isn't given as a value."]}, "run_times": {"this_property": ["r²SCAN single point with electric field gradients (5 atoms, 3,564 k-points): 43 s on 4 vCPUs (Intel Xeon).", "r²SCAN single point with electric field gradients on a coarser k-mesh as a check (5 atoms, 1,764 k-points): 20 s on 4 vCPUs (Intel Xeon).", "r²SCAN single point (5 atoms, 784 k-points): 15 s on 4 vCPUs (AMD EPYC).", "Together these used 5.2 vCPU-minutes."]}}